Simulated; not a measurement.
{"fragment": "Ta(HI)N", "formula": "TaHNI", "face": "ε-TaN(10-11)", "about": "Part of a network of reactions for the thermal atomic layer deposition of TaN on itself. The slab was cut from the crystal at rev-vdW-DF2's lattice (a = 5.210, c = 2.913 Å), and is 9.2 Å thick, with its lowest 58% of atoms held and N outermost. In rev-vdW-DF2 it had the lowest surface energy of 12 endings with the film's own formula, of 4 low-index faces that aren't polar, each in its smallest cell. In rev-vdW-DF2's tests of this slab with Cl, CO and an adatom, a finer k-mesh than the energies' moved an energy of adsorption by up to 0.02 eV (0.7%), a wider cell (where the site was the same) by 0.006 eV (0.3%), and more held layers by 0.03 eV (1.1%), where the percentages are of those energies' mean size. Vibrations are taken on a rigid slab, so by the reduced mass the stretch of a bond to one of its N, other than H's, can be a quarter or more too low. The film is taken to be this form of the crystal, though it may grow in another, or be amorphous.", "method": "Plane-wave PAW DFT. rev-vdW-DF2 made the structures and vibrations, from starts that learned potentials proposed, and r²SCAN+rVV10, optB88-vdW and RPBE are single points on those structures. optB88-vdW is close kin to rev-vdW-DF2, so their agreement shows little, and RPBE has no dispersion, so it binds large fragments too weakly. A star marks what is adsorbed. Each fragment is alone in its cell on a clean face, where a film that grows is crowded and rough. Energies are electronic, with no zero-point energy unless they say so. The slab is Ta48N48, with its lowest 56 atoms held, in a cell of 1.12 nm² by 27.5 Å, with a dipole correction. Its k-mesh is 2×2 shifted for structures and 3×3 shifted for energies, which are extrapolated from a Gaussian smearing of 0.2 eV. Each energy had a search for lower electronic states. rev-vdW-DF2's also tested for a magnet, and the other methods have spin only where it found one. Free molecules and solids were relaxed in rev-vdW-DF2 too, in cells and meshes of their own, and each method has one cutoff for them and the slab. Atoms count as bonded within 1.22 times the sum of their covalent radii plus 0.1 Å, and hollows of different stacking aren't told apart. Wavenumbers are with the slab held still, so by the reduced mass the stretch of a bond to one of its atoms is too low, by up to about half where that atom is much the lighter.", "search": "The learned potential PET-MAD relaxed 112 starts, which were made by docking it at random sites. It then tried 64 changes to the lowest. Another learned potential relaxed 144 more starts. DFT relaxed 5 of the proposed structures.", "known_errors": ["Against 9 binding energies of H, O and small molecules on Ru, Rh and Ir, derived from measurements, the mean absolute error was 0.33 eV (29% of the mean size) in rev-vdW-DF2, 0.49 (43%) in r²SCAN+rVV10, 0.33 (29%) in optB88-vdW and 0.29 (25%) in RPBE. In rev-vdW-DF2, all of them were too strong. RPBE's error is mostly that of NH₃ and two alkanes, which it binds too weakly or not at all. In rev-vdW-DF2, 7 differences between them of over 0.2 eV (0.61 on average) were 25% off, and 100% had the right sign. So rev-vdW-DF2 missed our pass mark (0.2 eV and 25%, with differences under 50% off and 85% right in sign). Trends between faces are barely tested. No measured case had a halogen, a precursor or a large ligand, or was on Mo or a compound.", "In all 26 whole reactions that were checked against tabulated enthalpies (of metal halides, carbonyls and RuO₄), all four methods put the way from the gaseous precursor to the film too far uphill, by a mean 1.6 to 1.9 eV a molecule (47% to 57% of the mean size). Their spread doesn't show this error, and how it's shared among the steps is unknown.", "A random 75 early fragments were searched again, about three times as hard and from another seed. In rev-vdW-DF2 that found a state over 0.1 eV lower (3% of a mean formation energy) in 6 of them, by at most 0.8 eV. The larger ones among them had had about 50 to 65 starts on PET-MAD, where later ones have 112."], "first_starts_that_became_something_else_on_PET-MAD": {"TaNI* + H*": 74, "TaHNI*": 7, "TaN* + H* + I*": 6, "Ta(NH)I*": 2, "others": 2}, "formation_energy_eV": {"reaction": "Ta(solid) + HI(g) + NH3(g) → Ta(HI)N* + 1.5 H2(g)", "rev-vdW-DF2": -1.19, "r²SCAN+rVV10": -1.22, "optB88-vdW": -1.43, "RPBE": -0.3, "range": "1.13 eV, 109% of their mean size (0.24 eV without RPBE)", "signs": "agree"}, "in_rev-vdW-DF2": {"bonded": "Ta to 1 N and 4 Ta; N to 2 Ta", "bonds_to_the_slab_Å": {"Ta1–N(s)": [2.17], "Ta1–Ta(s)": [2.67, 2.9, 3.13, 3.15], "N4–Ta(s)": [2.07, 2.21]}, "own_bonds_Å": {"Ta1–I2": 2.99, "I2–H3": 1.67, "Ta1–N4": 1.89}, "bader_charge_e": -0.53, "bader_charges_e": {"Ta1": 0.94, "I2": 0.06, "H3": -0.07, "N4": -1.46}, "work_function_eV": {"clean": 4.28, "with_it": 3.72}, "d_band_centre_of_the_bonded_atoms_when_clean_eV": 0.9, "largest_move_of_a_slab_atom_Å": 0.24, "wavenumbers_cm-1": "25 35 66 110 137 167 290 326 375 506 733 1912", "poses_and_their_eV_above_it_on_the_structures_mesh": [["Ta to 2 N and 4 Ta; N to 2 Ta", -0.04], ["Ta to 1 N and 4 Ta; N to 2 Ta", 0.0], ["Ta to 2 N and 4 Ta; N to 2 Ta", 0.0], ["Ta to 2 N and 4 Ta; I to 1 Ta; N to 1 Ta", 0.27]], "structure_Å": "Ta1 0.00 0.00 1.19; I2 2.67 -0.06 2.54; H3 2.55 1.07 3.76; N4 -1.35 1.28 0.85; Ta(s) 0.92 0.17 -1.32; Ta(s) -2.53 0.21 -0.69; Ta(s) -0.48 2.64 -0.43; Ta(s) -0.47 -2.30 -0.50; N(s) 1.30 -1.38 0.13"}, "run_times": ["a search for a fragment's poses with the learned potential PET-MAD (100 atoms): 719 s on 16 vCPUs (AMD EPYC).", "relaxations with a learned potential, and not DFT (100 atoms): 27 s on one shared H100.", "rev-vdW-DF2 relaxation of a slab, 6 runs (96 to 100 atoms): 72 to 1,087 s each on 16 vCPUs (AMD EPYC, Intel Xeon).", "rev-vdW-DF2 single point on a slab, with a search for lower electronic states, 4 runs (96 to 100 atoms): 88 to 1,966 s each on 16 vCPUs (AMD EPYC, Intel Xeon).", "r²SCAN+rVV10 single point on a slab, with a search for lower electronic states, 2 runs (96 to 100 atoms): 280 to 468 s each on 16 vCPUs (AMD EPYC, Intel Xeon).", "optB88-vdW single point on a slab, with a search for lower electronic states, 2 runs (96 to 100 atoms): 127 to 381 s each on 16 vCPUs (Intel Xeon).", "RPBE single point on a slab, with a search for lower electronic states, 2 runs (96 to 100 atoms): 89 to 103 s each on 16 vCPUs (AMD EPYC, Intel Xeon).", "rev-vdW-DF2 force constants of an adsorbate by finite differences in the DFT code (100 atoms): 738 s on 16 vCPUs (AMD EPYC)."]}